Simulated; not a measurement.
{"material": "amorphous SiO₂/largely crystalline HfO₂ with an oxide layer of 75% Tl and 25% Ti", "family": "dipole layers between amorphous silica and largely crystalline hafnia", "design": {"dopant": "Tl", "codopant": "Ti", "share": 25}, "added_cations_1e14_per_cm2": {"Ti": 1.81, "Tl": 5.44}, "method": "Learned potentials made this structure. NEP89 quenched the two films, and PET-MAD relaxed them, and then, with every mass set to 25 u, melted the middle of the stack at 5000 K, held it at 3200 K for 4.5 ps, cooled it to 1400 K in 9 ps and then to 100 K, and relaxed it. r²SCAN at 500 eV (PAW, Γ point, dipole correction) then relaxed it for up to 12 steps, towards 0.12 eV/Å. Atoms tagged 0 stayed where the potentials put them, and those tagged 2 moved as one body. The undoped stacks' and crystalline oxides' values were calculated beforehand in the DFT code, with the same PAW files. A threshold shift is the vacuum step of a blank, which is the same stack with a layer of HfO₂, less this stack's.", "check_against_measurements": "This method missed its check: for six elements, differences between mean shifts were 0.32 V off, where 0.25 was allowed and predicting no change gives 0.44. That supports a large change's direction, and not its size. The other quantities are unchecked. Measured with Ti alone, in other stacks: about +0.25 V for 1 nm of its oxide (Maeng et al., Applied Physics Letters 96, 082905, 2010). No measured shift was compared for Tl.", "limits": "There is no silicon channel, gate metal or fixed charge, and the layer was put at the interface by hand. The potentials have no explicit long-range electrostatics. PET-MAD's energies favour large dipoles more than r²SCAN's do, so it probably exaggerates differences between layers. The slab's free faces can set its gap. The melt's height is fixed by an assumed volume for each oxide, which the added thickness mostly repeats.", "note": "This is one small glass. Its step scatters from glass to glass by 0.6 to 1.2 V, depending on the layer, so only the mean of many is a prediction. A state's shares are as the DFT code divides it among the atoms, and another division would give other shares.", "zero_of_the_shifts": "The blank only adds HfO₂ to HfO₂, which should shift nothing, yet its vacuum step lies 0.26 ± 0.05 V from that of the stack with no layer, for an unknown cause. So the zero of these shifts is unsure by about that much, and those from the blank were mostly more negative than the measured ones.", "threshold_shift_of_all_cells_V": {"mean": -0.962, "standard_error": 0.072, "cells": 125, "mean_from_the_stack_with_no_layer": -0.69}, "r2SCAN": {"vacuum_step_hafnia_less_silica_eV": -0.885, "slab_gap_eV": 3.131, "highest_filled_state_shares": {"O": 0.56, "Si": 0.01, "Hf": 0.04, "Ti": 0.0, "Tl": 0.39}, "lowest_empty_state_shares": {"O": 0.22, "Si": 0.01, "Hf": 0.01, "Ti": 0.72, "Tl": 0.03}, "threshold_shift_V": -1.118, "largest_force_left_eV_per_angstrom": 0.094, "dopants": {"Ti": {"effective_coordination_number": 4.04, "oxygen_bond_angstrom": 1.835, "share_of_its_oxygens_on_Si": 0.5, "share_of_its_oxygens_on_Hf": 0.25}, "Tl": {"effective_coordination_number": 3.99, "oxygen_bond_angstrom": 2.629, "share_of_its_oxygens_on_Si": 0.45, "share_of_its_oxygens_on_Hf": 0.6}}, "Si_O_Si_bridges": 44, "oxygens_on_one_Si": 8, "O_O_bonds": 0}, "structure_from_the_learned_potentials": {"cell_angstrom": [10.5, 10.5, 30.0], "elements": "O O Si O Si Si Si O O O O Si O O O O O O O Si O Si O Si O Si Si O O Si O Si O O O O O Si O O Si O Si Si O O Si O O O O Si Si O O O Si O Si O O O O O O O O Si O Si Si O Hf O O Hf O Hf O O Hf O Hf O O O O O Hf Hf O O Hf O O O O Hf O O Hf O O O O O O O Hf Hf O O O O Hf O Hf O Hf Hf O O Hf Hf Hf O O Hf O O Hf O Hf O O O O Hf O Hf O O O O O O O Ti Tl Tl Ti O O Tl O Tl Tl Tl O", "tags": "011100011011011010010101011011011011110001000101111110110001100010011101221111111222212112211211212112111122122121222221122211212222211122112121111111111111111", "positions_angstrom": [[1.367, 3.552, 9.314], [1.549, 4.748, 11.602], [7.024, 4.676, 9.743], [4.937, 2.772, 11.878], [2.68, 0.043, 7.519], [1.785, 3.06, 7.818], [7.221, 2.867, 6.203], [5.019, 8.427, 13.174], [8.85, 8.963, 11.132], [1.906, 1.447, 7.751], [4.08, 4.094, 15.852], [3.683, 7.791, 12.522], [5.672, 4.278, 8.906], [0.018, 8.757, 14.211], [3.429, 6.194, 12.715], [3.459, 10.0, 8.865], [0.457, 0.772, 14.899], [0.466, 3.497, 6.893], [2.461, 7.602, 8.845], [1.178, 1.113, 16.375], [6.526, 1.433, 5.802], [0.981, 7.85, 13.301], [8.234, 2.994, 7.555], [7.755, 10.092, 10.752], [9.153, 5.465, 6.825], [3.001, 3.216, 15.062], [7.535, 0.086, 14.963], [6.089, 9.77, 7.036], [6.474, 9.919, 11.676], [5.412, 9.993, 12.87], [8.081, 5.749, 9.144], [10.45, 9.179, 11.121], [3.592, 2.1, 14.034], [5.876, 3.805, 6.416], [2.064, 10.388, 16.934], [0.538, 7.808, 11.746], [6.499, 5.224, 11.188], [1.288, 3.297, 10.921], [10.291, 7.312, 8.138], [7.688, 7.738, 7.614], [4.943, 3.433, 7.727], [8.67, 0.029, 13.762], [8.811, 6.591, 7.946], [9.366, 3.856, 6.673], [3.839, 0.305, 6.372], [3.724, 8.238, 10.979], [5.399, 0.698, 6.768], [2.374, 2.238, 11.544], [10.282, 2.831, 11.294], [5.932, 4.646, 13.915], [2.468, 8.489, 13.352], [2.059, 5.33, 13.01], [8.69, 2.555, 11.238], [5.242, 8.067, 8.826], [7.897, 3.361, 10.094], [0.29, 1.351, 17.708], [3.756, 8.474, 9.397], [8.5, 3.417, 5.284], [6.584, 8.789, 8.203], [4.117, 0.304, 12.331], [0.981, 6.314, 13.748], [1.533, 9.385, 7.223], [3.312, 3.668, 7.516], [7.314, 9.8, 9.252], [6.084, 0.123, 14.176], [0.505, 9.265, 9.616], [5.182, 1.82, 7.958], [10.262, 10.33, 13.79], [8.483, 1.002, 10.88], [3.709, 1.878, 12.428], [1.046, 8.33, 8.402], [0.306, 10.369, 12.224], [8.375, 9.616, 23.182], [4.877, 0.552, 24.709], [10.29, 6.614, 19.014], [1.478, 0.053, 19.038], [10.394, 9.288, 18.94], [4.675, 5.294, 19.203], [7.89, 6.76, 17.759], [5.039, 6.761, 20.524], [10.02, 2.823, 20.595], [10.123, 5.484, 22.901], [1.371, 4.365, 23.186], [3.125, 0.228, 22.898], [3.124, 5.476, 22.891], [7.632, 9.227, 15.85], [10.125, 0.233, 22.89], [6.534, 8.913, 18.923], [1.327, 5.402, 19.53], [6.625, 6.952, 24.283], [1.373, 0.55, 24.71], [4.86, 9.353, 20.971], [4.852, 10.229, 19.003], [1.371, 2.992, 24.66], [2.98, 4.026, 19.042], [4.784, 3.804, 20.962], [4.87, 2.994, 24.664], [8.471, 5.451, 19.136], [3.123, 2.95, 22.704], [8.294, 6.802, 20.578], [6.737, 2.862, 20.555], [8.372, 5.804, 24.716], [1.338, 6.816, 20.977], [1.117, 1.602, 20.401], [1.375, 4.08, 21.085], [6.632, 4.395, 19.188], [10.124, 8.207, 22.703], [6.624, 8.205, 22.7], [6.74, 8.079, 20.672], [10.125, 6.954, 24.288], [4.874, 5.802, 24.705], [5.916, 1.365, 19.58], [10.125, 2.957, 22.702], [2.95, 6.508, 19.06], [3.125, 6.949, 24.279], [3.124, 8.201, 22.695], [10.126, 1.7, 24.284], [6.626, 0.233, 22.892], [6.625, 1.698, 24.288], [2.966, 2.697, 20.529], [8.406, 9.272, 21.097], [8.376, 0.55, 24.71], [1.374, 9.615, 23.182], [3.125, 1.699, 24.288], [10.137, 8.116, 20.54], [3.045, 9.132, 19.018], [8.374, 8.246, 24.656], [3.087, 7.922, 20.596], [4.874, 8.244, 24.653], [8.376, 2.992, 24.658], [4.874, 4.361, 23.185], [6.625, 5.48, 22.894], [8.375, 4.367, 23.188], [1.419, 9.366, 21.022], [5.199, 6.184, 17.492], [8.416, 4.191, 21.078], [1.377, 8.244, 24.654], [4.876, 9.615, 23.182], [4.97, 9.418, 17.106], [6.426, 7.977, 16.964], [1.376, 5.803, 24.712], [6.933, 4.17, 16.427], [6.619, 2.954, 22.707], [10.113, 4.12, 19.024], [7.949, 2.99, 12.623], [6.216, 6.884, 15.288], [7.729, 1.434, 15.775], [6.288, 3.872, 12.44], [7.602, 7.052, 13.35], [10.049, 7.771, 16.801], [5.674, 5.17, 15.824], [2.007, 2.484, 16.086], [8.445, 1.739, 20.352], [2.973, 8.143, 16.498], [2.156, 4.16, 14.066], [8.42, 0.361, 18.26], [5.572, 2.004, 16.792], [9.019, 3.444, 15.351], [3.334, 1.136, 19.352]]}, "structure_after_r2SCAN": {"cell_angstrom": [10.5, 10.5, 30.0], "elements": "O O Si O Si Si Si O O O O Si O O O O O O O Si O Si O Si O Si Si O O Si O Si O O O O O Si O O Si O Si Si O O Si O O O O Si Si O O O Si O Si O O O O O O O O Si O Si Si O Hf O O Hf O Hf O O Hf O Hf O O O O O Hf Hf O O Hf O O O O Hf O O Hf O O O O O O O Hf Hf O O O O Hf O Hf O Hf Hf O O Hf Hf Hf O O Hf O O Hf O Hf O O O O Hf O Hf O O O O O O O Ti Tl Tl Ti O O Tl O Tl Tl Tl O", "tags": "011100011011011010010101011011011011110001000101111110110001100010011101221111111222212112211211212112111122122121222221122211212222211122112121111111111111111", "positions_angstrom": [[1.367, 3.552, 9.314], [1.584, 4.682, 11.621], [7.016, 4.684, 9.769], [4.936, 2.73, 11.906], [2.68, 0.043, 7.519], [1.785, 3.06, 7.818], [7.221, 2.867, 6.203], [5.019, 8.364, 13.16], [8.85, 8.932, 11.111], [1.906, 1.447, 7.751], [4.059, 3.923, 15.903], [3.676, 7.737, 12.515], [5.672, 4.278, 8.906], [-0.009, 8.624, 14.218], [3.452, 6.135, 12.72], [3.459, 10.0, 8.865], [0.426, 0.595, 14.989], [0.466, 3.497, 6.893], [2.461, 7.602, 8.845], [1.165, 0.965, 16.447], [6.526, 1.433, 5.802], [0.973, 7.767, 13.285], [8.234, 2.994, 7.555], [7.758, 10.069, 10.759], [9.153, 5.465, 6.825], [2.967, 3.091, 15.081], [7.493, -0.055, 15.019], [6.089, 9.77, 7.036], [6.488, 9.888, 11.693], [5.409, 9.935, 12.872], [8.081, 5.749, 9.144], [10.449, 9.14, 11.129], [3.542, 1.996, 14.026], [5.876, 3.805, 6.416], [2.089, 10.271, 17.023], [0.539, 7.758, 11.725], [6.48, 5.223, 11.209], [1.295, 3.254, 10.919], [10.291, 7.312, 8.138], [7.688, 7.738, 7.614], [4.943, 3.433, 7.727], [8.637, -0.096, 13.825], [8.811, 6.591, 7.946], [9.366, 3.856, 6.673], [3.839, 0.305, 6.372], [3.718, 8.21, 10.975], [5.399, 0.698, 6.768], [2.38, 2.175, 11.512], [10.282, 2.802, 11.275], [5.952, 4.571, 13.963], [2.454, 8.422, 13.34], [2.088, 5.261, 13.03], [8.686, 2.54, 11.248], [5.242, 8.067, 8.826], [7.885, 3.363, 10.114], [0.277, 1.189, 17.782], [3.756, 8.474, 9.397], [8.5, 3.417, 5.284], [6.584, 8.789, 8.203], [4.126, 0.248, 12.31], [0.989, 6.235, 13.73], [1.533, 9.385, 7.223], [3.312, 3.668, 7.516], [7.314, 9.8, 9.252], [6.058, 0.028, 14.208], [0.505, 9.265, 9.616], [5.182, 1.82, 7.958], [10.229, 10.202, 13.844], [8.472, 0.989, 10.886], [3.703, 1.818, 12.419], [1.046, 8.33, 8.402], [0.276, 10.298, 12.277], [8.338, 9.4, 23.326], [4.84, 0.335, 24.853], [10.264, 6.456, 19.146], [1.459, -0.097, 19.135], [10.375, 9.14, 19.088], [4.649, 5.116, 19.342], [7.896, 6.596, 17.828], [5.009, 6.564, 20.665], [9.979, 2.655, 20.735], [10.085, 5.268, 23.045], [1.333, 4.149, 23.33], [3.088, 0.012, 23.042], [3.086, 5.259, 23.035], [7.567, 9.059, 15.871], [10.088, 0.017, 23.034], [6.495, 8.694, 19.062], [1.294, 5.238, 19.676], [6.588, 6.735, 24.427], [1.336, 0.334, 24.854], [4.826, 9.156, 21.11], [4.832, 10.045, 19.156], [1.333, 2.776, 24.804], [2.956, 3.844, 19.187], [4.752, 3.617, 21.099], [4.832, 2.777, 24.808], [8.442, 5.274, 19.219], [3.085, 2.733, 22.848], [8.233, 6.607, 20.661], [6.705, 2.686, 20.687], [8.335, 5.588, 24.86], [1.302, 6.63, 21.123], [1.072, 1.438, 20.486], [1.334, 3.896, 21.224], [6.603, 4.212, 19.306], [10.086, 7.991, 22.847], [6.586, 7.989, 22.844], [6.701, 7.879, 20.82], [10.087, 6.738, 24.432], [4.837, 5.586, 24.849], [5.883, 1.202, 19.684], [10.088, 2.741, 22.846], [2.922, 6.334, 19.208], [3.088, 6.732, 24.423], [3.087, 7.985, 22.839], [10.088, 1.484, 24.428], [6.588, 0.016, 23.036], [6.588, 1.482, 24.432], [2.923, 2.525, 20.671], [8.369, 9.067, 21.235], [8.338, 0.334, 24.854], [1.337, 9.399, 23.326], [3.087, 1.482, 24.432], [10.1, 7.944, 20.672], [3.014, 8.954, 19.128], [8.336, 8.029, 24.8], [3.045, 7.753, 20.726], [4.836, 8.027, 24.797], [8.339, 2.776, 24.802], [4.836, 4.144, 23.329], [6.588, 5.264, 23.038], [8.337, 4.151, 23.332], [1.395, 9.178, 21.155], [5.176, 6.021, 17.624], [8.377, 4.01, 21.212], [1.339, 8.028, 24.798], [4.838, 9.398, 23.326], [4.975, 9.296, 17.244], [6.41, 7.825, 17.079], [1.339, 5.587, 24.856], [6.893, 4.053, 16.497], [6.582, 2.737, 22.851], [10.076, 3.948, 19.158], [7.953, 2.962, 12.639], [6.099, 6.771, 15.391], [7.68, 1.28, 15.853], [6.287, 3.847, 12.459], [7.559, 6.998, 13.508], [10.03, 7.703, 16.938], [5.619, 5.042, 15.921], [1.959, 2.341, 16.082], [8.412, 1.571, 20.448], [2.996, 8.04, 16.545], [2.184, 4.105, 14.103], [8.382, 0.193, 18.36], [5.513, 1.855, 16.892], [8.954, 3.272, 15.393], [3.316, 0.948, 19.532]]}, "run_times": ["melt and quench of 2 cells with the learned potential PET-MAD, 64 runs (159 atoms): 1,997 to 5,311 s each on 4 vCPUs (AMD EPYC, Intel Xeon).", "r²SCAN relaxation, 125 runs (159 atoms): 112 to 1,273 s each on 16 vCPUs (AMD EPYC, Intel Xeon).", "HSE06 single point, 4 runs (159 atoms): 459 to 720 s each on 16 vCPUs (AMD EPYC)."]}